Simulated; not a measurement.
{"series": "Capture at the levels of N_O–W_Hf in Hf₀.₅Zr₀.₅O₂ in hafnia's polar orthorhombic form, with Hf and Zr in alternate (001) planes", "what_changes": "the charge", "about": "These values are gathered from the members' own records, and the series may have further members that aren't given here. A pair of members is compared in the methods that have both. The methods disagree on it if two put it in opposite orders, each by more than any stated margin, and it's otherwise too close to tell if one is within that margin. Signs are counted likewise. A percentage is null where the mean size is within the margin. Agreement between methods doesn't show that they're right.", "quantities": [{"quantity": "the level above the valence band, in eV", "methods_and_checks": ["DFT, in supercells of 120 to 224 sites, with the screened hybrid HSE06, r²SCAN with 1/ε∞ of exact exchange (DD-r²SCAN), the middle-range hybrid HISS and plain r²SCAN. Each has its own band edges and its own curves, along the line between the two charges' minima. A small v is a vacancy. HSE06's levels passed their lab check, missing 55 measured ones, mostly in Si, Ge and GaN, by 0.13 eV on average (10% of the gap), while HISS's and r²SCAN's failed it. HSE06's differences within a host missed by 0.14 eV, nearly their own mean size, its only three in oxides were about 0.4 eV too shallow, and no gate oxide or silicon nitride was checked."], "members": [{"member": "(+3/+2)", "note": "Its own record has further notes. In N_O–W_Hf(+3), N has left its site.", "HSE06": 1.8, "DD-r²SCAN": 1.93, "HISS": 2.26, "r²SCAN": 0.75}, {"member": "(+2/+1)", "HSE06": 0.97, "DD-r²SCAN": 1.36, "HISS": 1.52, "r²SCAN": 0.32}, {"member": "(+1/0)", "HSE06": 3.66, "DD-r²SCAN": 3.93, "HISS": 4.08, "r²SCAN": 3.03}, {"member": "(-1/-2)", "note": "It lies on site 3 of O's 4 kinds (2 Hf and 2 Zr at a mean 2.19 Å in the crystal). -2 is never the stable charge. Its own record has further notes.", "HSE06": 5.09, "DD-r²SCAN": 5.44, "HISS": 5.75, "r²SCAN": 4.35}, {"member": "(-2/-3)", "note": "It lies on site 3 of O's 4 kinds (2 Hf and 2 Zr at a mean 2.19 Å in the crystal). -2 is never the stable charge. Its own record has further notes.", "HSE06": 5.07, "DD-r²SCAN": 5.53, "HISS": 5.97, "r²SCAN": 4.16}], "agreement": {"margin": 0.03, "all methods": {"on_each_member's_sign": {"agree": 5, "disagree": 0}, "on_each_pair's_order": {"agree": 9}}, "DD-r²SCAN against HSE06": {"on_each_member's_sign": {"agree": 5, "disagree": 0}, "on_each_pair's_order": {"agree": 9, "disagree": 0}, "mean_difference": 0.32, "mean_absolute_difference_as_percent_of_the_mean_size": 9.6, "mean_absolute_difference_in_changes_between_members_as_percent_of_their_mean_size": 6.8}, "HISS against HSE06": {"on_each_member's_sign": {"agree": 5, "disagree": 0}, "on_each_pair's_order": {"agree": 9, "disagree": 0}, "mean_difference": 0.598, "mean_absolute_difference_as_percent_of_the_mean_size": 18.0, "mean_absolute_difference_in_changes_between_members_as_percent_of_their_mean_size": 10.1}, "r²SCAN against HSE06": {"on_each_member's_sign": {"agree": 5, "disagree": 0}, "on_each_pair's_order": {"agree": 9, "disagree": 0}, "mean_difference": -0.796, "mean_absolute_difference_as_percent_of_the_mean_size": 24.0, "mean_absolute_difference_in_changes_between_members_as_percent_of_their_mean_size": 9.6}}}, {"quantity": "the mean of the two charges' relaxation energies, in eV", "methods_and_checks": ["DFT, in supercells of 120 to 224 sites, with the screened hybrid HSE06, r²SCAN with 1/ε∞ of exact exchange (DD-r²SCAN), the middle-range hybrid HISS and plain r²SCAN. Each has its own band edges and its own curves, along the line between the two charges' minima. A small v is a vacancy. These missed their lab check: 20 in HSE06, mostly in GaN, were too large by 0.17 eV on average (53% of their mean), as an offset and not a factor, though changes within a host were good to 28%."], "members": [{"member": "(+3/+2)", "note": "Its own record has further notes. In N_O–W_Hf(+3), N has left its site. In r²SCAN the relaxation energy of N_O–W_Hf(+3) is from a calculated point that the curves leave out, where the carrier has partly spread.", "HSE06": 2.46, "DD-r²SCAN": 2.55, "HISS": 2.67}, {"member": "(+2/+1)", "HSE06": 1.28, "DD-r²SCAN": 1.37, "HISS": 1.51, "r²SCAN": 1.08}, {"member": "(+1/0)", "HSE06": 1.07, "DD-r²SCAN": 1.11, "HISS": 1.17, "r²SCAN": 0.96}, {"member": "(-1/-2)", "note": "It lies on site 3 of O's 4 kinds (2 Hf and 2 Zr at a mean 2.19 Å in the crystal). -2 is never the stable charge. Its own record has further notes. HSE06's, DD-r²SCAN's, HISS's and r²SCAN's rest on an extended curve.", "HSE06": 1.19, "DD-r²SCAN": 1.27, "HISS": 1.36, "r²SCAN": 1.04}, {"member": "(-2/-3)", "note": "It lies on site 3 of O's 4 kinds (2 Hf and 2 Zr at a mean 2.19 Å in the crystal). -2 is never the stable charge. Its own record has further notes. HSE06's, DD-r²SCAN's, HISS's and r²SCAN's rest on an extended curve.", "HSE06": 1.25, "DD-r²SCAN": 1.27, "HISS": 1.26, "r²SCAN": 1.25}]}, {"quantity": "the classical barrier to capturing an electron, in eV, where the level is in the gap and the curves give one under 2.5", "methods_and_checks": ["DFT, in supercells of 120 to 224 sites, with the screened hybrid HSE06, r²SCAN with 1/ε∞ of exact exchange (DD-r²SCAN), the middle-range hybrid HISS and plain r²SCAN. Each has its own band edges and its own curves, along the line between the two charges' minima. A small v is a vacancy. These missed their lab check: half of 16 in HSE06 were 0.12 to 2.3 eV where the measured activation energy is under 0.09, so a high one doesn't show that the real capture is slow."], "members": [{"member": "(+3/+2)", "note": "Its own record has further notes. In N_O–W_Hf(+3), N has left its site. In HSE06 and r²SCAN the carrier moves to other atoms on the way to the conduction band, and the curves follow it."}, {"member": "(+2/+1)"}, {"member": "(+1/0)"}, {"member": "(-1/-2)", "note": "It lies on site 3 of O's 4 kinds (2 Hf and 2 Zr at a mean 2.19 Å in the crystal). -2 is never the stable charge. Its own record has further notes. DD-r²SCAN's, HISS's and r²SCAN's rest on an extended curve.", "DD-r²SCAN": 0.03, "HISS": 0.09}, {"member": "(-2/-3)", "note": "It lies on site 3 of O's 4 kinds (2 Hf and 2 Zr at a mean 2.19 Å in the crystal). -2 is never the stable charge. Its own record has further notes. HSE06's, DD-r²SCAN's and r²SCAN's rest on an extended curve.", "HSE06": 0.09, "DD-r²SCAN": 0.03}]}, {"quantity": "the classical barrier to capturing a hole, in eV, where the level is in the gap and the curves give one under 2.5", "methods_and_checks": ["DFT, in supercells of 120 to 224 sites, with the screened hybrid HSE06, r²SCAN with 1/ε∞ of exact exchange (DD-r²SCAN), the middle-range hybrid HISS and plain r²SCAN. Each has its own band edges and its own curves, along the line between the two charges' minima. A small v is a vacancy. These missed their lab check: half of 16 in HSE06 were 0.12 to 2.3 eV where the measured activation energy is under 0.09, so a high one doesn't show that the real capture is slow."], "members": [{"member": "(+3/+2)", "note": "Its own record has further notes. In N_O–W_Hf(+3), N has left its site."}, {"member": "(+2/+1)", "note": "DD-r²SCAN's and HISS's rest on an extended curve.", "HSE06": 0.01, "DD-r²SCAN": 0.0, "HISS": 0.0}, {"member": "(+1/0)", "note": "HSE06's is over 2.5."}, {"member": "(-1/-2)", "note": "It lies on site 3 of O's 4 kinds (2 Hf and 2 Zr at a mean 2.19 Å in the crystal). -2 is never the stable charge. Its own record has further notes. HSE06's is over 2.5."}, {"member": "(-2/-3)", "note": "It lies on site 3 of O's 4 kinds (2 Hf and 2 Zr at a mean 2.19 Å in the crystal). -2 is never the stable charge. Its own record has further notes. HSE06's is over 2.5."}]}]}